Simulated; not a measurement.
{"step": "Ti(N(CH3)2)2Cl2* → Ti(N(CH3)2)2Cl* + Cl*", "face": "γ-TiAl(110)", "about": "Part of a network of reactions for the thermal atomic layer deposition of TiAl on itself. The slab was cut from the crystal at rev-vdW-DF2's lattice (a = 2.808, c = 4.064 Å), and is 8.4 Å thick, with its lowest 57% of atoms held and Al outermost. Its indices are those of the usual four-atom cell, whose a is √2 times that one. In rev-vdW-DF2 it had the lowest surface energy, by only 1 to 3%, of 8 endings of 5 low-index faces that aren't polar, each in its smallest cell, at chemical potentials midway between those of the film's equilibria with its two neighbouring solids. In rev-vdW-DF2's tests of this slab with Cl, CO and an adatom, a finer k-mesh than the energies' moved an energy of adsorption by up to 0.02 eV (1.3%), a wider cell (where the site was the same) by 0.02 eV (1.4%), and more held layers by 0.09 eV (6.0%), where the percentages are of those energies' mean size. The film is taken to be this form of the crystal, though it may grow in another, or be amorphous. The clean slab has no moment in rev-vdW-DF2, but r²SCAN+rVV10 has a magnetic state that is 5 meV an atom lower, which isn't used.", "method": "Plane-wave PAW DFT in our DFT code. rev-vdW-DF2 made the structures and vibrations, from starts that learned potentials proposed, and r²SCAN+rVV10, optB88-vdW and RPBE are single points on those structures. optB88-vdW is close kin to rev-vdW-DF2, so their agreement shows little, and RPBE has no dispersion, so it binds large fragments too weakly. A star marks what is adsorbed. Each fragment is alone in its cell on a clean face, where a film that grows is crowded and rough. Energies are electronic, with no zero-point energy unless they say so. The slab is Al48Ti36, with its lowest 48 atoms held, in a cell of 1.37 nm² by 27.5 Å, with a dipole correction. Its k-mesh is 2×2 shifted for structures and 3×3 for energies, which are extrapolated from a Gaussian smearing of 0.2 eV. Each energy had a search for lower electronic states. rev-vdW-DF2's also tested for a magnet, and the other methods have spin only where it found one. Wavenumbers are with the slab held still, so by the reduced mass the stretch of a bond to one of its atoms is too low, by up to about half where that atom is much the lighter. Reactants and products are each at their lowest found, and apart, from runs that aren't among those timed here. For a metal complex that any cycle doses, a whole silane, H2, O2, O3 and N2O, that is only among the forms in which it lands from the gas. Free molecules and solids were relaxed in rev-vdW-DF2 too, in cells and meshes of their own, and each method has one cutoff for them and the slab. Atoms count as bonded within 1.22 times the sum of their covalent radii plus 0.1 Å, and hollows of different stacking aren't told apart.", "search": "The learned potential PET-MAD began 18 scans and 40 guesses with the bonds half made, and refined the lowest, which it also tried at 24 other places. Another learned potential climbed from 32 copies of the lowest tops. DFT tried 1 of the lowest paths, and a lower one may exist. Moves between sites and conformers are taken to be faster than the step. One calculator jumped between all these structures, which is the likely cause of any warning on its trajectory's energy.", "known_errors": ["Against 15 barriers of small molecules on Ru, Rh, Ir and NiAl, derived from measurements (three are those of functionals that match molecular beams, one of them RPBE), the mean absolute error was 0.41 eV (46% of the mean size) in rev-vdW-DF2, 0.50 (55%) in r²SCAN+rVV10, 0.35 (39%) in optB88-vdW and 0.16 (18%) in RPBE. On average rev-vdW-DF2 put the 7 from the gas 0.56 eV (77%) too low, the 5 splittings on the surface 0.29 eV (31%) too low and the 3 recombinations 0.28 eV (22%) too high. In rev-vdW-DF2, 29 differences between them of over 0.2 eV (0.87 on average) were 58% off, and 86% had the right sign. So rev-vdW-DF2 missed our pass mark (0.2 eV and 25%, with differences under 50% off and 85% right in sign). RPBE met it. Trends between faces are barely tested. No measured case had a halogen, a precursor or a large ligand, or was on Mo or a silicide.", "In all 26 whole reactions that were checked against tabulated enthalpies (of metal halides, carbonyls and RuO₄), all four methods put the way from the gaseous precursor to the film too far uphill, by a mean 1.6 to 1.9 eV a molecule (47% to 57% of the mean size). Their spread doesn't show this error, and how it's shared among the steps is unknown.", "A random 162 steps were searched again on PET-MAD alone, about three times as hard and from another seed. In rev-vdW-DF2 its top was over 0.1 eV lower (about 14% of a typical barrier) in 24, and that much higher in 11. Only 10 of the lower ones were converged saddles that lead to the products, and those were at most 0.5 eV lower.", "As a test of the program alone, VASP made r²SCAN+rVV10 single points on the same structures for 1099 steps of smaller fragments without spin. Its barriers differed from our DFT code's by a mean 0.004 eV (0.6% of their mean size), and by at most 0.03."], "outcome": "The top is a saddle that was converged on DFT's forces, with a negative curvature along its mode. DFT relaxations from its two sides gave the structures before and after it. Those could stop at 0.05 eV/Å, so either may be a shelf and no true minimum.", "top_above_the_reactants_eV": {"rev-vdW-DF2": 0.56, "r²SCAN+rVV10": 0.64, "optB88-vdW": 0.56, "RPBE": 0.47, "range": "0.17 eV, 30% of their mean size (0.08 eV without RPBE)"}, "top_above_the_free_molecule_eV": {"rev-vdW-DF2": -1.76, "r²SCAN+rVV10": -1.87, "optB88-vdW": -1.84, "RPBE": 0.04, "range": "1.91 eV, 139% of their mean size (0.11 eV without RPBE)", "signs": "differ, but only by RPBE's"}, "reaction_energy_eV": {"rev-vdW-DF2": 0.26, "r²SCAN+rVV10": 0.3, "optB88-vdW": 0.26, "RPBE": 0.0, "range": "0.30 eV, 146% of their mean size (0.04 eV without RPBE)", "signs": "too near zero to tell"}, "rates": {"about": "By transition-state theory, at kT/h over the highest in free energy of the top and the two sides, with no tunnelling, diffusion or count of equivalent paths. Where two fragments meet, a constant is per site, and is to be multiplied by both coverages. The adsorbate's atoms vibrate harmonically on a rigid slab, with imaginary modes and those under 50 cm⁻¹ raised to that, which understates the entropy of what is loosely bound.", "°C": [200, 300, 400], "forward": {"rev-vdW-DF2_zero_point_change_to_the_top_eV": -0.03, "rev-vdW-DF2_prefactor_over_the_top_at_300_°C_per_s": "1.3e+13", "log10_rate_constant_per_s": {"rev-vdW-DF2": [7.4, 8.5, 9.2], "r²SCAN+rVV10": [6.6, 7.8, 8.6], "optB88-vdW": [7.4, 8.5, 9.2], "RPBE": [8.4, 9.3, 9.9], "range": [1.8, 1.5, 1.3], "range_without_RPBE": [0.8, 0.7, 0.6]}}, "backward": {"rev-vdW-DF2_zero_point_change_to_the_top_eV": 0.02, "rev-vdW-DF2_prefactor_over_the_top_at_300_°C_per_s": "2.9e+11", "log10_rate_constant_per_s": {"rev-vdW-DF2": [8.0, 8.6, 9.0], "r²SCAN+rVV10": [7.6, 8.3, 8.7], "optB88-vdW": [8.0, 8.6, 9.0], "RPBE": [6.2, 7.1, 7.7], "range": [1.8, 1.5, 1.3], "range_without_RPBE": [0.4, 0.3, 0.3]}}, "from_the_gas": {"about": "Of an ideal gas that is trapped at every collision, and then either leaves or takes this step, on 15 sites a nm².", "collisions_per_site_and_s_at_10_Pa": [5600.0, 5100.0, 4700.0], "log10_chance_per_collision": {"rev-vdW-DF2": [0.0, 0.0, 0.0], "r²SCAN+rVV10": [0.0, 0.0, 0.0], "optB88-vdW": [0.0, 0.0, 0.0], "RPBE": [-9.8, -9.5, -9.3], "range": [9.8, 9.5, 9.3], "range_without_RPBE": [0.0, 0.0, 0.0]}}}, "in_rev-vdW-DF2": {"apart": {"Ti(N(CH3)2)2Cl2*": "Ti to 4 Al and 1 Ti; N to 1 Al (×2); Cl to 1 Al (×2)", "Ti(N(CH3)2)2Cl*": "Ti to 4 Al and 1 Ti; N to 1 Al (×2)", "Cl*": "Cl to 2 Al"}, "along_the_path": {"before": {"eV_against_the_top_on_the_structures_mesh": -0.54, "parting_Ti1–Cl20_Å": 2.39, "bonded": "Ti to 4 Al and 1 Ti; N to 1 Al (×2); Cl to 1 Al (×2)"}, "top": {"eV_against_the_top_on_the_structures_mesh": 0.0, "parting_Ti1–Cl20_Å": 3.42, "bonded": "Ti to 4 Al and 1 Ti; N to 1 Al (×2); Cl to 2 Al; Cl to 1 Al"}, "after": {"eV_against_the_top_on_the_structures_mesh": -0.38, "parting_Ti1–Cl20_Å": 4.96, "bonded": "Ti to 4 Al and 1 Ti; N to 1 Al (×2); Cl to 1 Al (×2)"}}, "at_the_top": {"bonds_to_the_slab_Å": {"Ti1–Ti(s)": [2.73], "Ti1–Al(s)": [2.83, 2.87, 2.87, 3.01], "N6–Al(s)": [1.98], "N15–Al(s)": [1.98], "Cl20–Al(s)": [2.42, 2.61], "Cl21–Al(s)": [2.43]}, "own_bonds_Å": {"Ti1–N6": 2.2, "C2–N6": 1.48, "N6–C7": 1.48, "Ti1–N15": 2.23, "C11–N15": 1.48, "N15–C16": 1.48, "Ti1–Cl21": 2.4}, "bader_charge_e": -1.94, "bader_charges_e": {"Ti1": 1.19, "C2": 0.3, "N6": -1.36, "C7": 0.28, "C11": 0.29, "N15": -1.36, "C16": 0.29, "Cl20": -0.85, "Cl21": -0.74}, "work_function_eV": {"clean": 4.29, "with_it": 3.92}, "d_band_centre_of_the_bonded_atoms_when_clean_eV": 1.13, "largest_move_of_a_slab_atom_Å": 0.23, "wavenumbers_cm-1": "83i 59 74 79 110 124 139 145 158 183 190 199 202 213 225 242 254 266 277 285 295 307 319 397 407 507 510 882 888 1011 1015 1068 1069 1085 1088 1121 1123 1194 1198 1384 1386 1412 1414 1417 1420 1435 1436 1438 1442 1451 1452 2867 2880 2887 2896 2918 2931 2936 2947 3018 3023 3041 3049", "structure_Å": "Ti1 0.00 0.00 1.54; C2 2.80 -0.94 2.90; H3 3.51 -1.79 2.98; H4 3.31 -0.11 2.40; H5 2.52 -0.62 3.92; N6 1.61 -1.38 2.13; C7 1.14 -2.64 2.76; H8 1.98 -3.35 2.85; H9 0.75 -2.45 3.77; H10 0.35 -3.11 2.16; C11 -1.53 2.49 2.85; H12 -2.48 3.05 2.94; H13 -1.13 2.32 3.87; H14 -0.81 3.10 2.30; N15 -1.77 1.20 2.16; C16 -2.85 0.52 2.91; H17 -3.69 1.21 3.07; H18 -3.23 -0.35 2.37; H19 -2.49 0.19 3.91; Cl20 -2.11 -2.63 2.07; Cl21 1.42 1.72 2.41; Ti(s) -0.03 -0.02 -1.19; Al(s) -2.16 -1.41 -0.02; Al(s) 2.00 -1.47 0.19; Al(s) -2.15 1.37 0.22; Al(s) 2.02 1.42 0.07; Al(s) -2.11 -4.24 0.01"}}, "run_times": ["a search for a fragment's poses with the learned potential PET-MAD (105 atoms): 1,780 s on 16 vCPUs (AMD EPYC).", "a search for a step's saddles with the learned potential PET-MAD (105 atoms): 1,426 s on 16 vCPUs (Intel Xeon).", "rev-vdW-DF2 search for a saddle and its ends in our DFT code, with the learned potential PET-MAD choosing the steps (105 atoms): 504 s on 16 vCPUs (AMD EPYC).", "rev-vdW-DF2 relaxation of a slab in our DFT code (84 atoms): 24 s on 16 vCPUs (AMD EPYC).", "rev-vdW-DF2 single point on a slab in our DFT code, with a search for lower electronic states, 3 runs (84 to 105 atoms): 22 to 315 s each on 16 vCPUs (AMD EPYC).", "r²SCAN+rVV10 single point on a slab in our DFT code, with a search for lower electronic states, 2 runs (84 to 105 atoms): 122 to 140 s each on 16 vCPUs (AMD EPYC).", "optB88-vdW single point on a slab in our DFT code, with a search for lower electronic states, 2 runs (84 to 105 atoms): 37 to 54 s each on 16 vCPUs (AMD EPYC).", "RPBE single point on a slab in our DFT code, with a search for lower electronic states, 2 runs (84 to 105 atoms): 27 to 131 s each on 16 vCPUs (AMD EPYC, Intel Xeon).", "searches for saddles and their ends with a learned potential, and not DFT (105 atoms): 24 s on one shared H100.", "rev-vdW-DF2 force constants of an adsorbate by finite differences in our DFT code, 4 runs (105 atoms): 427 to 1,311 s each on 16 vCPUs (AMD EPYC, Intel Xeon)."]}